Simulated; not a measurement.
{"formula": "AgBi2F8", "space_group": "C2/m", "property": "dielectric response", "method": {"name": "r²SCAN finite displacements for the vibrations and the Born charges, by forces and Berry phases, and HSE06 perturbation theory for the electronic permittivity, at 0 K, in its magnetic order and averaged over that order's domains", "program": "dft", "known_error": "In our tests of this method on magnetic insulators in which HSE06 gave a value, most of them with a U, the electronic permittivity was typically 5% from the measured one (12 crystals, whose mean errors reached 10%), and the static one typically 7% (15, many measured at room temperature, whose mean errors reached 21%), but no tested crystal had a moment on a 4d or 5d metal."}, "notes": ["Perturbation theory here doesn't take r²SCAN with spin, so the electronic permittivity is HSE06's, on the same structure.", "The indices and the reflectance, at normal incidence, hold well below the gap and above the vibrations, and the polarisability is by Clausius and Mossotti's relation. A single permittivity is a mean over directions, and the single index and the reflectance follow from the mean electronic permittivity. The principal indices are listed lowest first, and the birefringence is their spread.", "Tensors have x along a and y in the plane of a and b, and a Born tensor is that of the atom at its site's listed position, with a row for each direction of the field. An element's sites are numbered in the structure's order.", "The listed frequencies are harmonic, at Γ and transverse, with each degenerate set given once. Stability away from Γ wasn't calculated.", "The values leave out spin–orbit coupling.", "The remaining notes are on the crystal's structure and ground state.", "r²SCAN can choose the wrong magnetic order, or give one to a crystal that really has none."], "caution": "Some of these results are doubtful; see the notes after them.", "values": {"static_permittivity": 38.3, "electronic_permittivity": 3.58, "ionic_permittivity": 34.8, "refractive_index": 1.89, "principal_refractive_indices": [1.675, 1.832, 2.14], "birefringence": 0.465, "reflectance_below_the_gap": 0.095, "electronic_polarisability_Å3_per_formula_unit": 16.3, "static_permittivity_tensor": [[13.7, 0, -3.0], [0, 84.8, 0], [-3.0, 0, 16.5]], "electronic_permittivity_tensor": [[3.08, 0, -0.28], [0, 4.58, 0], [-0.28, 0, 3.09]], "born_charges_e": [{"site": "Ag", "mean": 2.73, "tensor": [[1.72, 0, 0.02], [0, 4.57, 0], [0.06, 0, 1.91]]}, {"site": "Bi", "mean": 4.69, "tensor": [[4.12, 0, -0.54], [0, 5.48, 0], [-0.64, 0, 4.45]]}, {"site": "F1", "mean": -1.48, "tensor": [[-0.82, 0, -0.34], [0, -2.25, 0], [-0.37, 0, -1.37]]}, {"site": "F2", "mean": -1.57, "tensor": [[-1.16, 0, -0.32], [0, -1.72, 0], [-0.19, 0, -1.83]]}, {"site": "F3", "mean": -1.59, "tensor": [[-1.68, 0, 0.8], [0, -1.64, 0], [0.83, 0, -1.47]]}, {"site": "F4", "mean": -1.41, "tensor": [[-1.33, 0, 0.39], [0, -2.16, 0], [0.34, 0, -0.74]]}], "infrared_active_frequencies_cm-1": [59, 65, 95, 104, 123, 170, 190, 244, 248, 275, 285, 300, 301, 316, 417], "permittivity_that_each_adds": [15.1, 0.81, 0.02, 10.8, 1.69, 2.8, 2.15, 0.02, 0.47, 0.21, 0.32, 0.04, 0.21, 0.13, 0.05], "other_optical_frequencies_cm-1": [31, 79, 104, 127, 152, 187, 211, 222, 277, 279, 283, 311, 332, 350, 376], "highest_polar_longitudinal_frequency_cm-1": 449}, "structure": {"cell": {"a": 14.717, "b": 3.631, "c": 5.823, "beta": 108.34}, "sites": [["Ag", "2a", 0, 0, 0], ["Bi", "4i", 0.3238, 0, 0.3122], ["F", "4i", 0.0943, 0, 0.4738], ["F", "4i", 0.1776, 0, 0.9681], ["F", "4i", 0.2857, 0, 0.6688], ["F", "4i", 0.4677, 0, 0.1726]], "relaxed_in": "r²SCAN", "starting_structure": "a calculated one from the Alexandria database"}, "ground_state": {"method": "r²SCAN", "program": "dft", "energy_above_hull_meV_per_atom": 49, "magnetic_order": "antiferromagnetic"}, "notes_on_the_results": {"notes": ["Those differ slightly, which adds to the error of any difference between the runs, and can by itself fail a check.", "Of the 34.8 that the ions add to the mean permittivity, 15.1 comes from the vibration at 59 cm⁻¹ (kinetic energy 37% Bi, 37% Ag and 25% F), 10.8 from that at 104 cm⁻¹ (66% F and 33% Ag) and 2.80 from that at 170 cm⁻¹ (85% F and 13% Bi). The polar vibrations' mean frequency, weighted by what each adds and taken over inverse squares, is 77 cm⁻¹.", "The lowest optical vibration's kinetic energy is 86% Bi and 14% F, and the highest one's 99% F.", "Where the gap without exact exchange is narrow or closed, as it is here, HSE06's electronic permittivity can be far off.", "The structure's symmetry forbids piezoelectricity.", "For comparison, the crystal was relaxed again and calculated wholly in PBEsol, with a U of 5 eV on Ag. Its volume there is 0.8% larger. Its gap on the k-mesh is then 0.35 eV. That gives a mean electronic permittivity of 5.23 and a static one of 29.5, with the lowest vibration at 45 cm⁻¹. That relaxation, and any run in PBEsol with phonons or Berry phases, count in this record's times, but not in its values.", "The remaining notes are on the crystal's structure and ground state.", "Without a U, the gap in r²SCAN of a compound with moments on an open d shell can be several times too narrow."]}, "run_times": {"this_property": ["r²SCAN finite-difference Γ-point phonons with their ground state (22 atoms, 144 k-points, spin-polarised): 45 min on 16 vCPUs (Intel Xeon).", "r²SCAN single point with Berry-phase polarisation, 34 runs (22 atoms, 175 k-points, spin-polarised): 31 s to 2.2 min each on 16 vCPUs, summing to 43 min.", "HSE06 single point (22 atoms, 36 k-points, spin-polarised): 1.7 min on 16 vCPUs (Intel Xeon).", "HSE06 DFPT permittivity and Born charges with their ground state (22 atoms, 36 k-points, further k-points of its own for the field's response, spin-polarised): 16 min on 32 vCPUs (AMD EPYC).", "r²SCAN finite-difference Γ-point phonons with their ground state (22 atoms, 560 k-points, spin-polarised): 1.7 h on 16 vCPUs (AMD EPYC).", "PBEsol+U single point, 4 runs (22 atoms, spin-polarised): from 12 s (24 k-points, light settings) to 26 s (36 k-points) on 4 vCPUs (AMD EPYC), summing to 74 s.", "PBEsol+U single point, 2 runs (22 atoms, spin-polarised): 25 s (144 k-points) and 27 s (192 k-points) on 16 vCPUs (AMD EPYC).", "PBEsol+U search for the lowest filling of the orbitals, 2 runs (22 atoms, 12 k-points, spin-polarised, light settings): 8 to 13 s each on 4 vCPUs (AMD EPYC).", "PBEsol+U relaxation (22 atoms, 75 k-points, spin-polarised, 6 steps): 19 s on 16 vCPUs (AMD EPYC).", "PBEsol+U single point with band energies, 2 runs (22 atoms, 144 k-points, spin-polarised): 32 s (bands at 248 k-points) and 42 s (bands at 75 k-points) on 16 vCPUs (AMD EPYC).", "PBEsol+U DFPT Γ-point phonons, permittivity and Born charges with their ground state (22 atoms, 144 k-points, further k-points of its own for the field's response, spin-polarised): 8.3 min on 16 vCPUs (Intel Xeon).", "Together these used 62 vCPU-hours."]}}